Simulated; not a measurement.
{"formula": "AlHf4N3", "space_group": "P6_3/mmc", "property": "plasma frequency and Fermi velocity", "method": {"name": "r²SCAN", "program": "The DFT code and BoltzTraP2 26.3.1", "known_error": "In our tests on 28 metals, its plasma frequencies missed the measured ones by 13% in the median and were mostly too high, most of all in the magnets Fe and FeSn, at 1.7 and 2.6 times the measured."}, "notes": ["BoltzTraP2 interpolated the bands from 1500 irreducible k-points. The sums over the Fermi surface are at 300 K, without spin–orbit coupling. The plasma frequency is Drude's, unscreened. All electrons are taken to have one mean free path λ, which isn't calculated. Correlations that make electrons heavier are left out."], "values": {"plasma_frequency_eV": 3.03, "rms_fermi_velocity_1e5_m_per_s": 4.62, "resistivity_times_mean_free_path_1e-16_ohm_m2": 25.8, "lowest_plasma_frequency_eV": 2.9, "highest_plasma_frequency_eV": 3.27, "resistivity_times_mean_free_path_along_best_axis_1e-16_ohm_m2": 23.3, "resistivity_times_mean_free_path_along_worst_axis_1e-16_ohm_m2": 27.2}, "structure": {"cell": {"a": 3.187, "c": 24.76}, "sites": [["Al", "2c", "1/3", "2/3", 0.25], ["Hf", "4e", 0, 0, 0.1578], ["Hf", "4f", "1/3", "2/3", 0.0549], ["N", "2a", 0, 0, 0], ["N", "4f", "1/3", "2/3", 0.6048]], "relaxed_in": "r²SCAN", "starting_structure": "a calculated one, made by putting other elements into a structure from the Materials Project or the Crystallography Open Database and relaxing it with the learned potential PET-OMat"}, "ground_state": {"method": "r²SCAN", "program": "dft", "energy_above_hull_meV_per_atom": 21, "magnetic_order": "none"}, "notes_on_the_results": {"notes": ["The plasma frequency is 2.90 eV in the ab plane and 3.27 along c, with a root mean square of 3.03. On their own k-mesh, these sums have 0.22 states per eV and atom at the Fermi level.", "The resistivity times λ is 27.2 × 10⁻¹⁶ Ω m² in the ab plane and 23.3 along c, with a harmonic mean of 25.8."]}, "run_times": {"this_property": ["r²SCAN single point with band energies, 10 runs (16 atoms, 288 k-points): from 15 s (bands at 54 k-points) to 51 s (bands at 750 k-points) on 16 vCPUs (AMD EPYC), summing to 5.2 min.", "BoltzTraP2, band interpolation and Boltzmann transport, 5 runs (16 atoms): from 4 s (9 bands, 54 irreducible k-points) to 19 s (9 bands, 1,500 irreducible k-points) on 4 vCPUs (Intel Xeon), summing to 40 s.", "Together these used 86 vCPU-minutes."]}}